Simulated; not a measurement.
{"material": "amorphous Ga₀.₆Zr₀.₄O₁.₄₆N₀.₁₆ on monolayer WSe₂", "family": "amorphous insulators on monolayer channels", "design": {"channel": "WSe2", "host": "Ga", "guest": "Zr", "share": 0.4, "nitrogen": 0.1}, "what": "one periodic stack of amorphous Ga₀.₆Zr₀.₄O₁.₄₆N₀.₁₆ and monolayer WSe₂, with two interfaces", "formula": "Ga30W12Zr20H8N8O77Se24", "method": "A stack is periodic, with one perfect trigonal prismatic sheet of 12 formula units between the two faces of a film of the insulator. The film was melted and quenched alone by the learned potential PET-MAD, with every mass set to 25 u, and four hydrogens on each face, which extra anions balance (two H₂O in an oxide). Restraints kept it within 21 Å, the anions apart, and each hydrogen on an anion near its face. That potential, with D3's dispersion, laid the sheet on the film and set the stack's height. Then r²SCAN+rVV10 relaxed its atoms for up to about eight steps at Γ, and r²SCAN at one other k-point lined up the sheet and the film's middle by the potentials at their atoms. The insulator's edges are medians over 6 cells of the glass alone, which PET-MAD quenched and r²SCAN relaxed. They are from PBE0 with 1/ε∞ of exact exchange, in one snapshot of PET-MAD's zero-point and 300 K vibrations. The sheet is cut from the 2H crystal, as r²SCAN+rVV10 relaxes that. Its edges are the free sheet's in HSE06, each moved as spin–orbit coupling moves r²SCAN's. The code is our DFT code, but for the crystal, the spin–orbit shifts and the glass's ε∞, which are VASP's.", "check_against_measurements": {"summary": "This method failed its check, against 20 barriers for holes by photoemission on MoS₂ and WS₂ of one or more layers. A change of insulator was 1.31 eV off (root mean square), where 0.5 was allowed and predicting no change gives 1.28. The values were 1.0 eV off, and the worst, one each of TiO₂ and ZnO, 2.5 eV. Three changes of channel on silica were 0.95 eV off, against 0.57. Six conduction edges by internal photoemission were from 0.4 eV too low to 1.4 eV too high. These figures are from before hydrogen was tethered to the anions in the melt. The channel's gap, which the barrier for electrons subtracts, is unchecked, as are the density, the permittivity and the bonds.", "properties": {}}, "caveats": ["The barriers rest on the dipoles of the film's faces, which the potential and the assumed amount of hydrogen set, and the standard errors leave that out. The potential feels no long-range field, and nothing keeps a film unpolarised. So a stack's barriers are for the film's middle, between faces whose own can differ by 2 eV. An insulator that is grown on a sheet may meet it quite differently, and its screening of the sheet's gap isn't included.", "A stack has a gap if r²SCAN gives it over 0.3 eV at its one k-point. The others are averaged in, and the mean is unsound if they are the majority.", "By our own rule, a cell is partly crystallised if its cations' strongest Bragg peak is over half a perfect crystal's. Glassy ones have 0.15 to 0.4 of it, and some lie between.", "The hybrid's gaps of these glasses can miss those of real films by about 2 eV either way. Silica's is 9.9 eV against a measured 8.9 (Afanas'ev and Stesmans, 2000).", "The quick quench leaves defects in some films, such as molecules of water, or silicon with under four anions."], "this_stack": {"electron_barrier_ev": 0.52, "hole_barrier_ev": 2.6, "r2scan_gap_at_one_k_point_ev": 2.269}, "mean_of_all_stacks": {"electron_barrier_ev": 0.635, "hole_barrier_ev": 2.481, "percent_with_a_gap": 100.0}, "partly_crystallised": false, "strongest_bragg_peak_of_the_cations": 0.193, "closest_pair_across_without_hydrogen": {"atoms": "Se–O", "angstrom": 3.1}, "hydrogens_on_no_anion": 0, "oxygens_with_two_or_more_hydrogens": 0, "quench_ps": 14.1, "structure_from_learned_potential": {"lattice_angstrom": [[11.424, 0.0, 0.0], [-5.712, 9.894, 0.0], [0.0, 0.0, 26.231]], "sites_fractional": [["W", 0.1594, 0.6744, 0.0713], ["Se", 0.8262, 0.3408, 0.0072], ["Se", 0.8248, 0.3397, 0.1343], ["W", 0.3273, 0.0075, 0.0695], ["Se", 0.9923, 0.6719, 0.0079], ["Se", 0.9917, 0.6749, 0.134], ["W", 0.1599, 0.1766, 0.0695], ["Se", 0.8256, 0.84, 0.0063], ["Se", 0.826, 0.8418, 0.1326], ["W", 0.3262, 0.5073, 0.0707], ["Se", 0.993, 0.1757, 0.0064], ["Se", 0.9925, 0.1732, 0.1334], ["W", 0.4924, 0.8406, 0.0701], ["Se", 0.1586, 0.5079, 0.0086], ["Se", 0.1592, 0.5071, 0.1344], ["W", 0.4927, 0.3407, 0.0701], ["Se", 0.1593, 0.0076, 0.0066], ["Se", 0.1592, 0.0091, 0.1312], ["W", 0.6592, 0.674, 0.0701], ["Se", 0.3269, 0.3422, 0.0065], ["Se", 0.3262, 0.3407, 0.1338], ["W", 0.8261, 0.0079, 0.0694], ["Se", 0.4921, 0.6735, 0.0068], ["Se", 0.4933, 0.6746, 0.1337], ["W", 0.6592, 0.1737, 0.0701], ["Se", 0.3247, 0.839, 0.0067], ["Se", 0.3269, 0.8418, 0.1338], ["W", 0.8248, 0.5062, 0.071], ["Se", 0.4933, 0.1741, 0.0063], ["Se", 0.4922, 0.1735, 0.1334], ["W", 0.9914, 0.84, 0.0696], ["Se", 0.6601, 0.5074, 0.007], ["Se", 0.6582, 0.5076, 0.1339], ["W", 0.9918, 0.3401, 0.0708], ["Se", 0.6584, 0.007, 0.0064], ["Se", 0.6597, 0.0071, 0.1332], ["O", 0.0087, 0.4862, 0.805], ["Ga", 0.4426, 0.3697, 0.4207], ["O", 0.0123, 0.2887, 0.3222], ["O", 0.2712, 0.7507, 0.7019], ["Ga", 0.576, 0.392, 0.6145], ["O", 0.1644, 0.9712, 0.6822], ["Ga", 0.2543, 0.3788, 0.6942], ["O", 0.417, 0.1083, 0.7473], ["O", 0.2831, 0.2902, 0.4553], ["Ga", 0.5147, 0.8355, 0.8075], ["O", 0.496, 0.2827, 0.2634], ["O", 0.7538, 0.5718, 0.3367], ["O", 0.5865, 0.3199, 0.5527], ["O", 0.9126, 0.2105, 0.552], ["Ga", 0.6816, 0.3673, 0.4934], ["Ga", 0.7919, 0.743, 0.3042], ["Zr", 0.3756, 0.8797, 0.365], ["O", 0.0509, 0.0856, 0.4027], ["Zr", 0.9733, 0.9225, 0.6673], ["Ga", 0.7702, 0.7594, 0.7782], ["N", 0.1892, 0.5087, 0.8883], ["Ga", 0.5216, 0.2309, 0.3316], ["Zr", 0.7518, 0.1514, 0.4031], ["Zr", 0.1736, 0.9673, 0.3028], ["O", 0.8713, 0.6944, 0.8146], ["O", 0.6354, 0.569, 0.6323], ["O", 0.7539, 0.509, 0.4441], ["O", 0.8086, 0.0443, 0.3641], ["Ga", 0.0935, 0.7076, 0.4051], ["O", 0.734, 0.9215, 0.5601], ["Ga", 0.9957, 0.6806, 0.5302], ["O", 0.8806, 0.4901, 0.8837], ["O", 0.4791, 0.7598, 0.3923], ["Zr", 0.6995, 0.0622, 0.5316], ["Zr", 0.6531, 0.9774, 0.6674], ["Zr", 0.0243, 0.8892, 0.8398], ["Ga", 0.7967, 0.468, 0.3786], ["Ga", 0.9944, 0.3336, 0.7678], ["O", 0.9075, 0.4925, 0.5245], ["O", 0.3714, 0.7717, 0.3041], ["O", 0.1697, 0.5096, 0.5008], ["O", 0.245, 0.5175, 0.3739], ["O", 0.1556, 0.8311, 0.7993], ["O", 0.9582, 0.3156, 0.4255], ["Zr", 0.1615, 0.7874, 0.6433], ["Zr", 0.9635, 0.3626, 0.5008], ["O", 0.8489, 0.027, 0.6688], ["O", 0.6472, 0.1404, 0.7022], ["O", 0.6703, 0.9846, 0.8318], ["O", 0.6542, 0.1054, 0.6065], ["Ga", 0.3138, 0.0014, 0.7995], ["O", 0.1581, 0.7571, 0.5606], ["Zr", 0.1883, 0.0969, 0.468], ["O", 0.0236, 0.6729, 0.7068], ["O", 0.9837, 0.5355, 0.3758], ["O", 0.1612, 0.8825, 0.2372], ["O", 0.7682, 0.0389, 0.4622], ["O", 0.8573, 0.7286, 0.532], ["O", 0.9982, 0.0218, 0.5994], ["Zr", 0.4177, 0.0988, 0.5771], ["O", 0.9855, 0.9976, 0.4928], ["Ga", 0.6175, 0.7171, 0.3976], ["O", 0.3657, 0.5587, 0.5915], ["Ga", 0.8313, 0.6945, 0.4602], ["Ga", 0.3336, 0.1394, 0.6931], ["O", 0.821, 0.7733, 0.7096], ["Zr", 0.0101, 0.1149, 0.3318], ["O", 0.287, 0.0179, 0.431], ["O", 0.0349, 0.8078, 0.9042], ["O", 0.4498, 0.9752, 0.822], ["O", 0.9567, 0.9046, 0.3132], ["O", 0.7841, 0.7056, 0.2371], ["O", 0.9728, 0.0159, 0.8863], ["O", 0.4881, 0.5555, 0.4312], ["Ga", 0.8839, 0.9039, 0.548], ["O", 0.3576, 0.4743, 0.2744], ["Ga", 0.5018, 0.5312, 0.7658], ["Ga", 0.4103, 0.7158, 0.7167], ["Ga", 0.5023, 0.6122, 0.6374], ["Zr", 0.275, 0.6432, 0.5587], ["N", 0.3684, 0.4209, 0.813], ["O", 0.5255, 0.7841, 0.6502], ["Ga", 0.2971, 0.5289, 0.8325], ["Ga", 0.7318, 0.2627, 0.651], ["Ga", 0.2342, 0.2439, 0.7972], ["O", 0.2477, 0.2305, 0.7246], ["O", 0.0662, 0.2372, 0.8009], ["O", 0.5956, 0.7116, 0.7944], ["N", 0.7874, 0.7958, 0.4209], ["N", 0.4349, 0.2289, 0.637], ["Zr", 0.6136, 0.1218, 0.7803], ["Ga", 0.8801, 0.9792, 0.4333], ["Zr", 0.4045, 0.6239, 0.3203], ["O", 0.9054, 0.242, 0.884], ["Zr", 0.3423, 0.618, 0.4454], ["O", 0.1662, 0.8261, 0.3523], ["O", 0.1356, 0.3139, 0.6381], ["O", 0.6485, 0.289, 0.816], ["O", 0.9582, 0.7619, 0.6313], ["N", 0.1928, 0.1549, 0.2996], ["O", 0.3443, 0.9348, 0.6217], ["O", 0.2603, 0.7374, 0.4229], ["Ga", 0.0681, 0.4337, 0.6545], ["O", 0.6176, 0.7039, 0.3254], ["O", 0.9024, 0.2874, 0.6492], ["O", 0.897, 0.9366, 0.7976], ["O", 0.1261, 0.444, 0.7222], ["O", 0.5091, 0.0435, 0.5165], ["O", 0.1352, 0.5893, 0.6223], ["Zr", 0.8737, 0.0935, 0.837], ["Ga", 0.4578, 0.0896, 0.4558], ["N", 0.3375, 0.6836, 0.7919], ["O", 0.7481, 0.4254, 0.6388], ["Zr", 0.8168, 0.5906, 0.6879], ["O", 0.5273, 0.2754, 0.4513], ["Zr", 0.7865, 0.4766, 0.8023], ["Ga", 0.0596, 0.4185, 0.3687], ["O", 0.8264, 0.193, 0.7774], ["O", 0.556, 0.8981, 0.7372], ["O", 0.6675, 0.5355, 0.7543], ["Ga", 0.0042, 0.4239, 0.8764], ["O", 0.5422, 0.0363, 0.406], ["O", 0.7507, 0.2491, 0.4827], ["N", 0.4796, 0.3633, 0.3525], ["O", 0.2733, 0.0855, 0.5337], ["O", 0.3915, 0.0468, 0.3245], ["O", 0.8292, 0.4497, 0.7339], ["O", 0.0127, 0.7345, 0.4593], ["O", 0.7026, 0.2874, 0.3594], ["Zr", 0.1474, 0.6711, 0.764], ["Ga", 0.3555, 0.3209, 0.2967], ["O", 0.4146, 0.7343, 0.5061], ["Ga", 0.9615, 0.1663, 0.6171], ["O", 0.2095, 0.0774, 0.8224], ["N", 0.4156, 0.5467, 0.7031], ["H", 0.6521, 0.5136, 0.3358], ["H", 0.8755, 0.7444, 0.2249], ["H", 0.4743, 0.221, 0.2352], ["H", 0.1663, 0.9232, 0.2044], ["H", 0.8182, 0.4438, 0.9113], ["H", 0.0075, 0.0487, 0.9199], ["H", 0.2045, 0.4536, 0.9153], ["H", 0.9952, 0.7108, 0.9057]]}, "structure_after_r2scan": {"lattice_angstrom": [[11.424, 0.0, 0.0], [-5.712, 9.894, 0.0], [0.0, 0.0, 26.231]], "sites_fractional": [["W", 0.0794, 0.6555, 0.0684], ["Se", 0.7458, 0.3221, 0.0054], ["Se", 0.7453, 0.321, 0.1327], ["W", 0.2467, 0.9873, 0.0685], ["Se", 0.9105, 0.6538, 0.0056], ["Se", 0.9132, 0.6553, 0.1325], ["W", 0.0794, 0.1572, 0.069], ["Se", 0.7449, 0.8211, 0.0047], ["Se", 0.7448, 0.8219, 0.1324], ["W", 0.2459, 0.4884, 0.0686], ["Se", 0.9129, 0.1554, 0.005], ["Se", 0.912, 0.1549, 0.1328], ["W", 0.4126, 0.8214, 0.068], ["Se", 0.0777, 0.4876, 0.0052], ["Se", 0.0794, 0.4888, 0.1324], ["W", 0.4127, 0.322, 0.0689], ["Se", 0.0792, 0.9892, 0.006], ["Se", 0.0781, 0.9884, 0.1312], ["W", 0.5791, 0.6548, 0.0688], ["Se", 0.2464, 0.322, 0.005], ["Se", 0.2465, 0.323, 0.1328], ["W", 0.7462, 0.9885, 0.0685], ["Se", 0.4129, 0.6546, 0.0047], ["Se", 0.4124, 0.6553, 0.1323], ["W", 0.5791, 0.1548, 0.0686], ["Se", 0.246, 0.8213, 0.0042], ["Se", 0.247, 0.8205, 0.1319], ["W", 0.7451, 0.4881, 0.0694], ["Se", 0.4127, 0.1551, 0.0051], ["Se", 0.4124, 0.1544, 0.1323], ["W", 0.9104, 0.8204, 0.0686], ["Se", 0.5794, 0.4881, 0.0052], ["Se", 0.5789, 0.4888, 0.1332], ["W", 0.9121, 0.3212, 0.069], ["Se", 0.5799, 0.9889, 0.0046], ["Se", 0.5789, 0.9877, 0.1321], ["O", 0.0277, 0.4868, 0.8043], ["Ga", 0.4678, 0.3803, 0.4244], ["O", 0.0286, 0.2968, 0.3245], ["O", 0.288, 0.7475, 0.7005], ["Ga", 0.5905, 0.3824, 0.6133], ["O", 0.1893, 0.968, 0.6778], ["Ga", 0.2686, 0.3784, 0.6957], ["O", 0.4341, 0.1059, 0.7478], ["O", 0.3089, 0.2908, 0.46], ["Ga", 0.5308, 0.8382, 0.8081], ["O", 0.5188, 0.2958, 0.2661], ["O", 0.7777, 0.583, 0.3358], ["O", 0.6077, 0.3123, 0.5527], ["O", 0.9406, 0.2187, 0.5518], ["Ga", 0.7124, 0.3763, 0.4953], ["Ga", 0.8138, 0.759, 0.3081], ["Zr", 0.3968, 0.8908, 0.3678], ["O", 0.0778, 0.096, 0.4045], ["Zr", 0.9922, 0.9236, 0.6682], ["Ga", 0.787, 0.7621, 0.7774], ["N", 0.2076, 0.5053, 0.8884], ["Ga", 0.5449, 0.2416, 0.334], ["Zr", 0.78, 0.1636, 0.4034], ["Zr", 0.2007, 0.9829, 0.3038], ["O", 0.8852, 0.6938, 0.8144], ["O", 0.6419, 0.5575, 0.6317], ["O", 0.772, 0.5163, 0.4433], ["O", 0.8328, 0.0517, 0.3659], ["Ga", 0.1126, 0.717, 0.4053], ["O", 0.7579, 0.9294, 0.5613], ["Ga", 0.0005, 0.6793, 0.5299], ["O", 0.8948, 0.4849, 0.8826], ["O", 0.4967, 0.7694, 0.395], ["Zr", 0.7273, 0.0709, 0.5306], ["Zr", 0.6781, 0.9814, 0.6684], ["Zr", 0.0407, 0.8867, 0.8398], ["Ga", 0.8166, 0.4772, 0.3783], ["Ga", 0.0099, 0.3342, 0.7666], ["O", 0.9118, 0.492, 0.5239], ["O", 0.3912, 0.7841, 0.3068], ["O", 0.1894, 0.5363, 0.5034], ["O", 0.2674, 0.528, 0.3764], ["O", 0.1736, 0.83, 0.7985], ["O", 0.9878, 0.3282, 0.428], ["Zr", 0.1707, 0.7819, 0.6432], ["Zr", 0.9935, 0.3772, 0.5024], ["O", 0.8743, 0.0326, 0.6702], ["O", 0.668, 0.1433, 0.7019], ["O", 0.6899, 0.9838, 0.8318], ["O", 0.6723, 0.105, 0.6064], ["Ga", 0.3318, 0.9999, 0.8004], ["O", 0.1581, 0.7653, 0.5616], ["Zr", 0.2135, 0.0969, 0.4697], ["O", 0.0406, 0.6746, 0.7066], ["O", 0.0038, 0.544, 0.3767], ["O", 0.1917, 0.9225, 0.2338], ["O", 0.796, 0.0464, 0.4626], ["O", 0.8644, 0.7284, 0.5308], ["O", 0.0179, 0.0221, 0.6001], ["Zr", 0.4423, 0.0825, 0.5771], ["O", 0.0093, 0.9973, 0.4935], ["Ga", 0.6345, 0.7274, 0.4008], ["O", 0.3813, 0.588, 0.5949], ["Ga", 0.848, 0.7005, 0.4583], ["Ga", 0.3529, 0.1386, 0.6934], ["O", 0.8369, 0.7732, 0.709], ["Zr", 0.0356, 0.1265, 0.3334], ["O", 0.3157, 0.0244, 0.4305], ["O", 0.059, 0.8096, 0.9037], ["O", 0.4691, 0.9768, 0.8234], ["O", 0.9827, 0.9197, 0.3147], ["O", 0.7988, 0.7299, 0.2402], ["O", 0.9911, 0.0145, 0.8847], ["O", 0.506, 0.5651, 0.4351], ["Ga", 0.9034, 0.9064, 0.5482], ["O", 0.3778, 0.4849, 0.2776], ["Ga", 0.5196, 0.5308, 0.7648], ["Ga", 0.4315, 0.7185, 0.7171], ["Ga", 0.5159, 0.61, 0.6375], ["Zr", 0.3115, 0.6938, 0.5624], ["N", 0.3833, 0.4201, 0.8113], ["O", 0.5639, 0.7858, 0.657], ["Ga", 0.3153, 0.5302, 0.8322], ["Ga", 0.7514, 0.2636, 0.6502], ["Ga", 0.2501, 0.2417, 0.7969], ["O", 0.2635, 0.2269, 0.7235], ["O", 0.0833, 0.2369, 0.7985], ["O", 0.612, 0.7123, 0.7924], ["N", 0.8107, 0.8043, 0.4174], ["N", 0.4603, 0.2123, 0.6371], ["Zr", 0.6319, 0.1208, 0.7796], ["Ga", 0.9064, 0.9865, 0.4333], ["Zr", 0.4263, 0.6368, 0.322], ["O", 0.9261, 0.2433, 0.8822], ["Zr", 0.3587, 0.6276, 0.4489], ["O", 0.1856, 0.8349, 0.3525], ["O", 0.1583, 0.3176, 0.6373], ["O", 0.6672, 0.2897, 0.8147], ["O", 0.969, 0.7603, 0.6323], ["N", 0.2193, 0.1698, 0.3035], ["O", 0.3694, 0.8885, 0.6085], ["O", 0.2788, 0.7475, 0.4244], ["Ga", 0.0897, 0.4373, 0.6514], ["O", 0.6355, 0.7124, 0.3286], ["O", 0.9228, 0.2889, 0.6482], ["O", 0.9178, 0.9381, 0.7954], ["O", 0.1412, 0.4453, 0.7205], ["O", 0.5365, 0.0473, 0.5146], ["O", 0.1405, 0.5895, 0.6188], ["Zr", 0.8928, 0.0936, 0.8363], ["Ga", 0.4877, 0.1027, 0.4555], ["N", 0.3553, 0.6852, 0.7916], ["O", 0.7655, 0.4253, 0.6386], ["Zr", 0.8296, 0.588, 0.6877], ["O", 0.5564, 0.2862, 0.4527], ["Zr", 0.8063, 0.4769, 0.8026], ["Ga", 0.0829, 0.43, 0.3698], ["O", 0.8434, 0.1915, 0.7765], ["O", 0.5708, 0.9064, 0.7382], ["O", 0.6841, 0.5333, 0.7531], ["Ga", 0.0234, 0.4252, 0.8764], ["O", 0.5709, 0.0478, 0.406], ["O", 0.778, 0.2548, 0.4827], ["N", 0.5046, 0.3745, 0.3561], ["O", 0.3013, 0.0786, 0.5345], ["O", 0.4143, 0.0582, 0.3262], ["O", 0.849, 0.4511, 0.7335], ["O", 0.0298, 0.7416, 0.4597], ["O", 0.727, 0.2965, 0.3599], ["Zr", 0.1648, 0.6699, 0.7629], ["Ga", 0.3822, 0.3355, 0.3], ["O", 0.4425, 0.7526, 0.5065], ["Ga", 0.9848, 0.1697, 0.6169], ["O", 0.2261, 0.0759, 0.8217], ["N", 0.4296, 0.544, 0.7032], ["H", 0.6762, 0.5275, 0.336], ["H", 0.8886, 0.7715, 0.2261], ["H", 0.4907, 0.2318, 0.2384], ["H", 0.1709, 0.9642, 0.2059], ["H", 0.8309, 0.4387, 0.9099], ["H", 0.0204, 0.0354, 0.9196], ["H", 0.2201, 0.445, 0.9138], ["H", 0.0421, 0.7205, 0.9124]]}, "definitions": "The barrier for holes is the channel's valence edge less the insulator's, and that for electrons is the insulator's conduction edge less the channel's. By our own rule, the glass's valence edge passes over one filled level for every 20 anions, which in oxides usually puts it 0.2 to 0.7 eV under the highest, and with nitrogen can put it further. Its conduction edge passes over up to as many empty levels that are spread over fewer than ten atoms.", "run_times": ["r²SCAN and HSE06 on the channel in our DFT code, 2 runs (3 to 12 atoms): 24 to 45 s each on 16 vCPUs (AMD EPYC, Intel Xeon).", "melt, quench and vibrations of the glass with PET-MAD, 6 runs (118 atoms): 2,119 to 3,354 s each on 4 vCPUs (AMD EPYC).", "r²SCAN relaxation of the glass in our DFT code, 6 runs (118 atoms): 194 to 654 s each on 16 vCPUs (AMD EPYC).", "levels of the glass in our DFT code, once with HSE06 and twice with dielectric-dependent PBE0, 6 runs (118 atoms): 356 to 758 s each on 16 vCPUs (AMD EPYC, Intel Xeon).", "melt and quench of the film with PET-MAD, 16 runs (143 atoms): 2,160 to 3,757 s each on 4 vCPUs (AMD EPYC).", "relaxation of the sheet on the film with PET-MAD and D3, 16 runs (179 atoms): 588 to 1,234 s each on 4 vCPUs (AMD EPYC).", "r²SCAN+rVV10 relaxation of the stack in our DFT code, 16 runs (179 atoms): 93 to 148 s each on 16 vCPUs (AMD EPYC, Intel Xeon)."]}